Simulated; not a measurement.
{"formula": "Cr2MnFeN", "space_group": "P4/mmm", "property": "Bader charges", "method": {"name": "r²SCAN, with Bader's analysis of the density", "program": "our DFT code", "known_error": "In our tests on over 100 crystals, our DFT code's and VASP's mean charges of an element differed by 0.01 e in the median, and by about 0.3 e at most, in perchlorates, where our DFT code's match a calculation with all the electrons."}, "notes": ["A Bader charge is not an oxidation state: in a salt it's usually smaller, and in an alloy it also counts how the atoms share the space.", "Our own script averages the atoms' charges, and gives any maximum of the density on a bond between two like atoms of a non-metal or metalloid to those atoms.", "Electrons between the atoms, as in an electride, count as an atom's unless the density has a maximum there.", "The remaining notes are on the crystal's structure and ground state.", "r²SCAN can give a metal moments that are too large, or that the real one lacks, and can choose the wrong order.", "r²SCAN puts the magnetic metals Cr, Fe and Co too low in energy beside many of their compounds, so this crystal's energy above the hull may be too high."], "values": {"mean_charges_e": {"Cr": 0.67, "Mn": 0.11, "Fe": 0.22, "N": -1.66}, "mean_basin_volumes_Å3": {"Cr": 11.4, "Mn": 14.0, "Fe": 12.2, "N": 8.9}}, "structure": {"cell": {"a": 3.871, "c": 3.862}, "sites": [["Cr", "2e", 0, 0.5, 0.5], ["Mn", "1a", 0, 0, 0], ["Fe", "1c", 0.5, 0.5, 0], ["N", "1d", 0.5, 0.5, 0.5]], "relaxed_in": "r²SCAN", "starting_structure": "a calculated one from the Alexandria database"}, "ground_state": {"method": "r²SCAN", "program": "our DFT code", "energy_above_hull_meV_per_atom": 163, "magnetic_order": "ferrimagnetic"}, "run_times": {"this_property": ["Our DFT code, r²SCAN single point with Bader charges (5 atoms, 1,458 k-points, spin-polarised): 48 s on 4 vCPUs (AMD EPYC)."]}}